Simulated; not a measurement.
{"formula": "Sr5CaAl2O8F2", "space_group": "Fmm2", "property": "relaxed structure and formation energy", "method": {"name": "r²SCAN", "program": "dft", "known_error": "On oxides and halides in our tests, it missed measured formation enthalpies by 0.07 eV per atom and volumes by 1% on average. Its competing phases and elements may have used any of our builds. Put on one zero, their energies agreed within 0.13 meV per atom in nine of ten, but about one magnetic run in fifty ended in another state."}, "notes": ["A learned potential took the relaxation's first steps, and DFT finished it. No distortion of lower symmetry was looked for, except any that an order of spins or orbitals brings, so the crystal may be unstable against one.", "The hull is built from a list of measured and predicted phases of these elements, in the same method. Most of those were relaxed by a learned potential and then loosely by DFT, which in a few left the potential's cell as it was.", "A label such as Sr1 counts that element's sites, in the structure's order.", "Our list of phases has no other structure of this formula, so none was compared.", "The relaxed crystal is itself among the listed phases, one from the Materials Project.", "The gap in r²SCAN is typically 20 to 30% too narrow, by our tests."], "values": {"formation_energy_eV_per_atom": -3.363, "energy_above_hull_meV_per_atom": 9, "cohesive_energy_eV_per_atom": 5.74, "band_gap_eV": 5.14, "gap_is_direct": false, "least_direct_gap_eV": 5.52, "density_g_per_cm3": 4.68, "volume_Å3_per_atom": 13.77, "magnetic_order": "none", "dimensions_of_bonding": 3, "is_polar": true, "nearest_neighbours_Å": {"Al–O": 1.77, "Ca–O": 2.35, "Ca–F": 2.43, "Sr–O": 2.44}, "neighbours": {"Sr1 and Sr3": "6 O at 2.44 to 2.67 Å and 2 F at 2.47 to 2.57 Å", "Sr2": "8 O at 2.75 to 2.87 Å and 2 F at 2.77 Å", "Ca": "6 O (2 at 2.35 and 4 at 2.66 Å) and 2 F at 2.43 Å", "Al": "4 O (3 at 1.77 and 1 at 1.79 Å) [AlO₄ tetrahedron, angles 100 to 115°]", "O1": "1 Al at 1.79 Å, 1 Ca at 2.35 Å and 4 Sr (2 at 2.67 and 2 at 2.82 Å)", "O2": "1 Al at 1.77 Å and 5 Sr (1 at 2.44, 2 at 2.64 and 2 at 2.81 Å)", "O3": "1 Al at 1.77 Å, 4 Sr at 2.44 to 2.87 Å and 1 Ca at 2.66 Å", "F": "1 Ca at 2.43 Å and 5 Sr at 2.47 to 2.77 Å"}, "shortest_distances_of_other_pairs_Å": {"Sr–Al": 3.17, "Sr–Ca": 3.18, "Sr–Sr": 3.19, "Ca–Al": 3.22}, "lowest_mixture_of_other_formulas": [{"formula": "Sr3AlO4F", "space_group": "I4/mcm", "share_of_atoms": 0.75, "formation_energy_eV_per_atom": -3.352, "structure_is_from": "the Materials Project"}, {"formula": "CaO", "space_group": "Fm-3m", "share_of_atoms": 0.111, "formation_energy_eV_per_atom": -3.219, "structure_is_from": "the Materials Project"}, {"formula": "Sr2Al3O6F", "space_group": "P-1", "share_of_atoms": 0.111, "formation_energy_eV_per_atom": -3.451, "structure_is_by_analogy": true}, {"formula": "SrF2", "space_group": "Fm-3m", "share_of_atoms": 0.028, "formation_energy_eV_per_atom": -4.24, "structure_is_from": "the Materials Project"}], "energy_above_that_mixture_meV_per_atom": 9}, "structure": {"cell": {"a": 9.514, "b": 11.077, "c": 9.41}, "sites": [["Sr", "4a", 0, 0, 0], ["Sr", "8b", 0.25, 0.25, 0.0903], ["Sr", "8d", 0.1678, 0, 0.3359], ["Ca", "4a", 0, 0, 0.6623], ["Al", "8c", 0, 0.2497, 0.3366], ["O", "8c", 0, 0.1471, 0.4831], ["O", "8c", 0, 0.1466, 0.1934], ["O", "16e", 0.1418, 0.1473, 0.8327], ["F", "8d", 0.2441, 0, 0.5872]], "relaxed_in": "r²SCAN", "before_relaxation": {"source": "a calculated one from the Materials Project", "space_group": "Fmm2", "cell": {"a": 9.637, "b": 11.206, "c": 9.52}, "sites": [["Sr", "4a", 0, 0, 0], ["Sr", "8b", 0.25, 0.25, 0.0874], ["Sr", "8d", 0.1685, 0, 0.335], ["Ca", "4a", 0, 0, 0.6606], ["Al", "8c", 0, 0.2499, 0.3361], ["O", "8c", 0, 0.146, 0.4817], ["O", "8c", 0, 0.1471, 0.1924], ["O", "16e", 0.1415, 0.1472, 0.8333], ["F", "8d", 0.2446, 0, 0.5867]]}}, "notes_on_the_results": {"notes": ["Through its 6 O and 2 F, Sr1 shares faces with 8 Sr and 1 Ca, edges with 2 Al, and corners with 4 Sr, 2 Ca and 2 Al. Through its 8 O and 2 F, Sr2 shares faces with 6 Sr and 2 Ca, edges with 4 Sr and 4 Al, and corners with 8 Sr and 2 Ca. Through its 6 O and 2 F, Sr3 shares faces with 7 Sr and 2 Ca, edges with 2 Al, and corners with 6 Sr and 2 Al. Through its 6 O and 2 F, Ca shares faces with 9 Sr, edges with 2 Al, and corners with 6 Sr and 2 Al. Through its 4 O, Al shares edges with 7 Sr and 1 Ca, and corners with 3 Sr and 1 Ca.", "The formation energy is relative to fcc Sr (ferromagnetic in r²SCAN, unlike the real metal; the moments lower that metal by about 8 meV per Sr atom), fcc Ca, fcc Al, O₂ molecules and F₂ molecules.", "No moments survive from a start with parallel spins.", "The band gap is indirect, from the zone-boundary point k = (1, 0, 0) to Γ. The least direct gap lies at Γ. Here k is in the reciprocal axes of the conventional cell."]}, "run_times": {"relaxation_and_ground_state": ["r²SCAN single point, 2 runs (18 atoms): 27 s (36 k-points, spin-polarised) and 34 s (192 k-points) on 4 vCPUs (AMD EPYC).", "r²SCAN relaxation (18 atoms, 36 k-points, 5 steps): 21 s on 4 vCPUs (AMD EPYC).", "r²SCAN single point with band energies (18 atoms, 36 k-points, bands at 46 k-points): 9 s on 16 vCPUs (AMD EPYC).", "r²SCAN single point with band energies (18 atoms, 36 k-points, bands at 8 k-points): 14 s on 4 vCPUs (AMD EPYC).", "Together these used 8.8 vCPU-minutes."]}}